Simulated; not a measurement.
{"formula": "Mg2Si", "space_group": "Fm-3m", "property": "the electronic and static permittivities, Born charges and optical vibrations at Γ", "method": {"name": "the dielectric response, starting from the crystal as relaxed in HSE06+D3", "program": "our DFT code", "run_in": "HSE06+D3", "as_run": ["Our DFT code calculated the response to a field and the vibrations at Γ by perturbation theory in HSE06+D3, for the relaxed crystal."], "by_quantity": ["birefringence: HSE06+D3, of the electrons alone, at long wavelengths; in size", "refractive index: HSE06+D3, of the electrons alone, at long wavelengths"], "in_general": "Perturbation theory gives the electronic permittivity and, except in most magnets, the Born charges. Where it can't take the ground state's functional, another stands in. Harmonic vibrations give the ions' part. Against measurements, r²SCAN's electronic permittivity was typically 5% off (HSE06's 2%), at worst 31% high or 66% low, and the top frequency 3%. Across 120 crystals, r²SCAN's static permittivity was typically 4% off below 20, and 21% above. Our DFT code gives the electrons' response and force constants. A repeat uses VASP. Our own scripts take slopes where runs give only forces or Berry phases, impose symmetry and sum rules, find the modes, and apply Gonze and Lee's formulas."}, "notes": ["Our DFT code calculated the response to a field and the vibrations at Γ by perturbation theory in HSE06+D3, for the relaxed crystal."], "values": {"electronic_permittivity": 12.46, "static_permittivity": 18.6, "refractive_index": 3.529, "birefringence": 0, "lowest_optical_vibration_at_Γ_in_cm⁻¹": 281, "highest_vibration_at_Γ_without_the_longitudinal_shift_in_cm⁻¹": 308, "highest_vibration_at_Γ_with_the_longitudinal_shift_in_cm⁻¹": 377}, "structure": {"cell": {"a": 6.232}, "sites": [["Mg", "8c", 0.25, 0.25, 0.25], ["Si", "4a", 0, 0, 0]], "relaxed_in": "HSE06+D3", "starting_structure": "a measured one from the Crystallography Open Database"}, "notes_on_the_results": {"notes": ["Electronic permittivity ε∞, with the ions held: 12.46. Well below the gap and above the vibrations, the mean gives a refractive index of 3.529.", "Born charges in e, as means over directions: Mg +1.79, Si −3.58.", "Static permittivity, with the ions free and the cell held: 18.6. The ions' part comes from the vibration at 308 cm⁻¹, whose kinetic energy is 63% Si and 37% Mg.", "Optical vibrations at Γ, without the longitudinal shift, in cm⁻¹: 281 (×3), 308* (×3). Those marked * are infrared-active. The lowest one's kinetic energy is 100% Mg, and the highest one's 63% Si and 37% Mg. With the field that a long polar wave brings, the highest frequency in any direction is 377 cm⁻¹."]}, "run_times": {"this_calculation": ["Our DFT code, HSE06+D3 DFPT Γ-point phonons with their ground state (3 atoms, 6×6×6 k-mesh): 86 s on 16 vCPUs (Intel Xeon).", "Our DFT code, HSE06 single point (3 atoms, 4×4×4 k-mesh): 7 s on 16 vCPUs (Intel Xeon).", "Our DFT code, HSE06 DFPT permittivity and Born charges with their ground state (3 atoms, 4×4×4 k-mesh, 8×8×8 k-mesh for the field's response in a reduced basis, 3×3×3 k-mesh for the exact exchange in that response): 26 s on 16 vCPUs (Intel Xeon).", "Together these used 32 vCPU-minutes."]}}